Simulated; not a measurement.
{"formula": "MgCoF4", "space_group": "I4_1md", "property": "band gap and magnetic moments under pressure", "method": {"name": "r²SCAN+U (U = 2.3 eV on Co), from cells of slightly less and more volume with the shape and atoms relaxed, at 0 K", "program": "dft", "known_error": "In our tests of r²SCAN on nine mostly stiff crystals without moments, the gap's dE/d ln V was on average 1.0 eV from the measured one and its dE/dP 7 meV per GPa, though a soft crystal's error per GPa can be many times that, and those tests say nothing of a magnet's slopes."}, "notes": ["The remaining notes are on the crystal's structure and ground state.", "In our tests on five chlorides and bromides, the gap in r²SCAN with a U was up to 1.5 eV too narrow. We have tested no fluoride, whose gap may be several eV too narrow.", "r²SCAN+U can choose the wrong magnetic order, or give one to a crystal that really has none."], "values": {"gap_slope_with_pressure_meV_per_GPa": -13.3, "gap_slope_with_log_volume_eV": 1.46, "least_direct_gap_slope_with_log_volume_eV": 1.32, "log_moment_slope_with_log_volume": 0.02, "hydrostatic_bulk_modulus_GPa": 109}, "structure": {"cell": {"a": 6.591, "c": 6.232}, "sites": [["Mg", "4a", 0, 0, 0], ["Co", "4a", 0, 0, 0.4971], ["F", "8b", 0, 0.1953, 0.7554], ["F", "8b", 0, 0.1979, 0.2411]], "relaxed_in": "r²SCAN+U (U = 2.3 eV on Co)", "starting_structure": "a calculated one from the Alexandria database"}, "ground_state": {"method": "r²SCAN+U", "program": "dft", "energy_above_hull_meV_per_atom": 2, "band_gap_eV": 4.0, "magnetic_order": "antiferromagnetic"}, "notes_on_the_results": {"notes": ["With 2% less and more volume (steps of 0.02 in ln V), and the shape and atoms relaxed, in the same magnetic order, the pressure changes by +2.29 and −2.08 GPa, which is a bulk modulus of 109 GPa. Each 1% of volume changes a by 0.38% and c by 0.24%.", "The r²SCAN+U gap changes by −30 meV when squeezed and by +29 meV when stretched, so dE/d ln V is 1.46 eV and dE/dP is −13.3 meV per GPa.", "The least direct gap changes by −27 meV when squeezed and by +26 meV when stretched, so its dE/d ln V is 1.32 eV and its dE/dP is −12.1 meV per GPa.", "The integral of the spin density's size, which is 0.49 μB per atom, changes by −0.05% when squeezed and by +0.05% when stretched, so d ln m/d ln V is 0.02."]}, "run_times": {"this_property": ["r²SCAN+U relaxation in a fixed cell, 5 runs (12 atoms, 256 k-points, spin-polarised): from 17 s (1 step) to 34 s (4 steps) on 16 vCPUs (AMD EPYC), summing to 2.1 min.", "r²SCAN+U single point with band energies, 3 runs (12 atoms, 256 k-points, spin-polarised): from 15 s (bands at 54 k-points) to 25 s (bands at 60 k-points) on 16 vCPUs (AMD EPYC), summing to 56 s.", "Together these used 48 vCPU-minutes."]}}